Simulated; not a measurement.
{"formula": "BaCu2GeS4", "space_group": "P3_121", "property": "relaxed structure and ground state", "method": {"name": "SCAN", "program": "VASP 6.6.1", "in_general": "The crystal is relaxed with density functional theory in VASP, a plane-wave PAW code, using SCAN, a meta-GGA functional, with spin. DFT starts from a learned potential's guess (PET-MAD or PET-OMat) where that lies near the starting structure, and from the starting structure too where the guess goes far. A few collinear magnetic orders are tried wherever a moment survives, and the relaxation keeps the starting symmetry unless such an order lowers it. All this is at 0 K, for perfectly ordered crystals, without zero-point energy, spin–orbit coupling, a Hubbard U or long-range dispersion forces. VASP gives the energies, forces and stresses, and our own optimiser moves the atoms and the cell, with the stress corrected for the finite cutoff."}, "structure": {"cell": {"a": 6.223, "c": 15.419}, "sites": [["Ba", "3a", 0.4309, 0, "1/3"], ["Cu", "6c", 0.0679, 0.4237, 0.4222], ["Ge", "3b", 0.2894, 0, "5/6"], ["S", "6c", 0.0476, 0.5333, 0.0524], ["S", "6c", 0.0954, 0.7634, 0.4983]], "relaxed_in": "SCAN", "starting_structure": "a measured one from the Crystallography Open Database", "before_relaxation": {"space_group": "P3_1", "cell": {"a": 6.215, "c": 15.534}, "sites": [["Ba", "3a", 0, 0.4363, 0], ["Cu", "3a", 0.0746, 0.4109, 0.7561], ["Cu", "3a", 0.4083, 0.075, 0.9097], ["Ge", "3a", 0, 0.286, 0.4991], ["S", "3a", 0.0379, 0.5199, 0.3892], ["S", "3a", 0.0931, 0.7626, 0.8316], ["S", "3a", 0.3298, 0.2375, 0.5051], ["S", "3a", 0.5166, 0.037, 0.2816]]}}, "values": {"volume_Å3_per_atom": 21.55, "density_g_per_cm3": 4.48, "formation_energy_eV_per_atom": -0.957, "band_gap_eV": 1.31, "least_direct_gap_eV": 1.31, "magnetic_order": "none"}, "measured": ["Measured at an unlisted temperature, in space group P3_1: a = 6.215 Å and c = 15.534 Å (Zeitschrift für Naturforschung B 34, 386, 1979; COD 7221250). The relaxed volume is 0.5% smaller. The relaxed crystal is more symmetric than the measured one: its cell's shape differs by strains of up to 0.6%, and its atoms are displaced by up to 0.13 Å."], "notes_on_the_results": {"notes": ["Relaxed BaCu₂GeS₄: space group P3_121, 24 atoms in the primitive cell, 21.55 Å³ per atom, 4.48 g/cm³", "The crystal began in space group P3_1 with 24 atoms in the primitive cell, and ended within 0.03 Å of this higher symmetry.", "Neighbours: Ba has 8 S at 3.15 to 3.24 Å. Cu has 4 S (2 at 2.32, 1 at 2.35 and 1 at 2.39 Å) [CuS₄, with angles of 96 to 130°]. Ge has 4 S at 2.25 Å [GeS₄ tetrahedron, angles 105 to 117°]. S1 has 1 Ge at 2.25 Å, 2 Cu at 2.32 and 2.39 Å and 2 Ba at 3.20 and 3.24 Å. S2 has 1 Ge at 2.25 Å, 2 Cu at 2.32 and 2.35 Å and 2 Ba at 3.15 and 3.18 Å. The shortest Ba–Cu distance is 3.43 Å and Cu–Ge 3.67 Å.", "DFT ends in this structure both from the starting structure and from a learned potential's guess.", "Formation energy: −0.957 eV per atom, from bcc Ba (space group Im-3m), fcc Cu (space group Fm-3m), Ge (space group Fd-3m) and orthorhombic S₈ (space group Fddd).", "Magnetism: no moments survive from a start with parallel spins.", "Band gap (SCAN): 1.31 eV, direct, at Γ."], "on_the_method": {"caveats": ["It was published in P3₁, but has P3₁21 within 0.1 Å."]}}, "run_times": {"this_calculation": ["The learned potential PET-MAD, first guess at the structure, which DFT may not use (24 atoms): 11 s on 4 vCPUs (Intel Xeon).", "VASP, SCAN single point, 2 runs (24 atoms, 9 k-points, spin-polarised, light settings): 5.0 to 5.7 min each on 16 vCPUs (AMD EPYC).", "The learned potential PET-OMat, finite-difference Hessian to precondition DFT's relaxation, 3 runs (24 atoms): 9 to 12 s each on 4 vCPUs (AMD EPYC), summing to 30 s.", "VASP, SCAN relaxation, 3 runs (24 atoms): from 19 min (50 k-points, 3 steps) to 28 min (9 k-points, 7 steps) on 16 vCPUs (AMD EPYC), summing to 72 min.", "VASP, SCAN single point with band energies (24 atoms, 32 k-points, bands at 57 k-points): 25 min on 16 vCPUs (AMD EPYC).", "Together these used 29 vCPU-hours."]}}